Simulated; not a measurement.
{"formula": "Ca2Ni15Al2", "space_group": "R-3m", "property": "orbital make-up of the electronic states", "method": {"name": "r²SCAN, with Löwdin's projections of the states", "program": "our DFT code", "known_error": "In our tests on 61 crystals, our DFT code and VASP agreed within 0.05 eV on a centre and 1 point on a share nine times in ten, but another choice of orbitals often changes a share by 10 to 60% of itself, and typically moves a centre by 0.1 eV, or by 0.3 for an early metal's d and 0.7 for a metal's p."}, "notes": ["Our DFT code projects the states on free atoms' orbitals, made orthogonal by Löwdin's method, and our own script averages over energy, so counts and shares are approximate.", "A shell's centre is the mean energy of the middle 80% of its filled states, over all its element's atoms, and its marks are the means around their 10% and 90% points. Its count includes its share of the bonds, so a formally empty shell has one too.", "Energies are from the Fermi level, and states are counted down to −12 eV, or −17 for Al 3p. A shell may have gaps between its marks, so its centre is a mean and needn't be a level. Weight in a distant band can pull a mark far out, and the centre too.", "Densities of states are of both spins, and are converged to about 5%, except beside narrow peaks and in dips. Those at the Fermi level are averaged over about 0.1 eV, so beside a steep edge they take in its tail.", "The rest of the states lies in shells that aren't named, such as most elements' outer s, or in no orbital, as between the atoms. Most metals' empty p shells aren't projected on, so their neighbours' counts and shares take in part of that weight.", "The empty d shell of Ca is projected on for the shares, and not for the counts.", "The d shell of Ca is wide enough to take in part of the neighbours' states, so its weight at the Fermi level can be too high.", "The remaining notes are on the crystal's structure and ground state.", "r²SCAN can give a metal moments that are too large, or that the real one lacks, and can choose the wrong order."], "structure": {"cell": {"a": 8.268, "c": 12.151}, "sites": [["Ca", "6c", 0, 0, 0.3516], ["Ni", "9d", 0.5, 0, 0.5], ["Ni", "18f", 0.2904, 0, 0], ["Ni", "18h", 0.1635, 0.8365, 0.1789], ["Al", "6c", 0, 0, 0.1042]], "relaxed_in": "r²SCAN", "starting_structure": "a calculated one from the Alexandria database"}, "values": {"filled_shells": {"Ni 3d": {"electrons_per_atom": 8.9, "centre_eV": -2.01, "lower_mark_eV": -3.8, "upper_mark_eV": -0.6}, "Al 3p": {"electrons_per_atom": 2.5, "centre_eV": -4.5, "lower_mark_eV": -7.1, "upper_mark_eV": -1.7}}, "states_at_the_fermi_level_per_eV_per_atom": 0.84, "mean_states_per_eV_per_atom_in_ranges_from_the_fermi_level": {"−1.5 to 0 eV": 1.87, "−0.3 to 0 eV": 1.04, "0 to 0.3 eV": 0.82, "0 to 1.5 eV": 0.57}, "shares_at_the_fermi_level_percent": {"Ni 3d": 85, "Al 3p": 2, "Ca 3d": 2, "the rest": 10}, "states_at_the_fermi_level_per_eV_per_atom_of_its_element": {"Ca 3d": 0.15, "Ni 3d": 0.9, "Al 3p": 0.2}}, "ground_state": {"method": "r²SCAN", "program": "our DFT code", "energy_above_hull_meV_per_atom": 68, "magnetic_order": "ferromagnetic"}, "notes_on_the_results": {"notes": ["Within 1.5 eV of the Fermi level the density of states, per eV and atom and averaged over about 0.1 eV, is highest (2.71) at −0.90 eV. Within 1.5 eV of the Fermi level it is lowest (0.42) at +0.95 eV."]}, "run_times": {"this_property": ["Our DFT code, r²SCAN single point with density of states, 2 runs (19 atoms, 6×6×6 k-mesh, 11×11×11 k-mesh for the density of states, spin-polarised): 2.3 to 3.0 min each on 16 vCPUs (Intel Xeon).", "Of these, the runs added for the analysis of the shells (methods run: r²SCAN) used 48 vCPU-minutes.", "Of these, the runs added for the analysis of the Fermi level (methods run: r²SCAN) used 37 vCPU-minutes.", "A calculation may also rest on runs that weren't added for it."]}}